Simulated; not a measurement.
{"material": "amorphous SiO₂/largely crystalline HfO₂ with an oxide layer of Ti, at 3.6×10¹⁴ cations/cm²", "family": "thinner and thicker dipole layers between amorphous silica and largely crystalline hafnia", "design": {"dopant": "Ti", "codopant": null, "share": 50, "cations": 4}, "added_cations_1e14_per_cm2": {"Ti": 3.63}, "method": "Learned potentials made this structure. NEP89 quenched the two films, and PET-MAD relaxed them, and then, with every mass set to 25 u, melted the middle of the stack at 5000 K, held it at 3200 K for 4.5 ps, cooled it to 1400 K in 9 ps and then to 100 K, and relaxed it. r²SCAN at 500 eV (PAW, Γ point, dipole correction) then relaxed it for up to 12 steps, towards 0.12 eV/Å. Atoms tagged 0 stayed where the potentials put them, and those tagged 2 moved as one body. The undoped stacks' and crystalline oxides' values were calculated beforehand in the DFT code, with the same PAW files. A threshold shift is the vacuum step of a blank, which is the same stack with a layer of HfO₂, less this stack's. The blank's layer has as many cations as this one. What HSE06 adds to the blank is taken from a blank with eight. No cell was tested for whether bonds still join the silica to the hafnia.", "check_against_measurements": "At this dose the method failed its check. With La, Al and Y, mean shifts from the blank were 0.165 V off, where predicting no shift gives 0.166, though the three came out in the measured order. From the stack with no layer, which wasn't the check's zero, they were 0.05 V off. The measured values were interpolated or scaled from other doses, and the other elements and quantities are unchecked at this one. Measured with Ti alone, in other stacks: about +0.25 V for 1 nm of its oxide (Maeng et al., Applied Physics Letters 96, 082905, 2010).", "limits": "There is no silicon channel, gate metal or fixed charge, and the layer was put at the interface by hand. The potentials have no explicit long-range electrostatics. PET-MAD's energies favour large dipoles more than r²SCAN's do, so it probably exaggerates differences between layers. The slab's free faces can set its gap. The melt's height is fixed by an assumed volume for each oxide, which the added thickness mostly repeats.", "note": "This is one small glass. Its step scatters from glass to glass by 0.6 to 1.2 V, depending on the layer, so only the mean of many is a prediction. A state's shares are as the DFT code divides it among the atoms, and another division would give other shares.", "zero_of_the_shifts": "The blank only adds HfO₂ to HfO₂, which should shift nothing, yet its vacuum step lies 0.21 ± 0.05 V from that of the stack with no layer, for an unknown cause. So the zero of these shifts is unsure by about that much, and those from the blank were mostly more negative than the measured ones. This layer's mean shift is negative from the blank and positive from the stack with no layer, so the calculation doesn't show which way it moves a threshold.", "threshold_shift_of_all_cells_V": {"mean": -0.083, "standard_error": 0.065, "cells": 126, "mean_from_the_stack_with_no_layer": 0.122}, "r2SCAN": {"vacuum_step_hafnia_less_silica_eV": -1.804, "slab_gap_eV": 3.338, "highest_filled_state_shares": {"Si": 0.0, "O": 0.94, "Hf": 0.05, "Ti": 0.0}, "lowest_empty_state_shares": {"Si": 0.01, "O": 0.21, "Hf": 0.01, "Ti": 0.77}, "threshold_shift_V": -0.412, "largest_force_left_eV_per_angstrom": 0.121, "dopants": {"Ti": {"effective_coordination_number": 4.0, "oxygen_bond_angstrom": 1.825, "share_of_its_oxygens_on_Si": 0.69, "share_of_its_oxygens_on_Hf": 0.38}}, "Si_O_Si_bridges": 37, "oxygens_on_one_Si": 22, "O_O_bonds": 0}, "structure_from_the_learned_potentials": {"cell_angstrom": [10.5, 10.5, 28.0], "elements": "Si O Si Si Si O O Si O O Si O O O O O Si O Si O O O O Si O Si Si O O O O Si O O O Si Si Si O O O Si Si Si Si O Si O O O O O O Si O O Si O O O O O O O O O Si O O Si O O Hf Hf O O O O Hf O Hf O O O O O O O Hf O O O O Hf Hf O O O Hf Hf O O Hf Hf O O O Hf O O O O O O O Hf Hf O Hf O O O O O O O O Hf O Hf O Hf Hf O O Hf O Hf O Hf O Hf Hf O Ti O O O Ti O O O Ti O Ti O", "tags": "000101000001100001110101011000110100001110110110101011000011010011101011212221211122111211212222122122212211221122212211112211121211211221221111111111111111", "positions_angstrom": [[4.517, 4.554, 6.265], [3.075, 4.313, 6.958], [4.161, 9.939, 6.282], [0.477, 9.305, 12.123], [8.043, 7.101, 6.347], [4.33, 0.504, 10.282], [4.951, 3.144, 5.608], [3.866, 0.668, 8.763], [1.1, 3.578, 8.625], [8.564, 9.489, 8.713], [5.426, 1.963, 6.625], [1.573, 10.454, 12.484], [5.557, 6.157, 14.332], [9.339, 2.092, 8.353], [1.422, 2.11, 6.517], [8.844, 5.83, 5.751], [1.598, 0.598, 7.098], [10.349, 9.522, 10.648], [4.784, 1.003, 11.754], [8.384, 0.683, 10.979], [9.036, 8.365, 6.409], [0.728, 4.86, 12.238], [6.899, 2.22, 7.191], [8.367, 9.703, 13.949], [2.257, 0.732, 8.576], [4.938, 6.158, 11.126], [8.771, 9.75, 10.302], [7.51, 6.721, 7.845], [4.508, 1.939, 7.979], [8.569, 0.456, 6.456], [7.761, 6.396, 12.533], [7.07, 7.823, 12.136], [5.689, 4.797, 7.372], [2.053, 2.185, 16.917], [2.621, 10.382, 6.062], [6.006, 6.187, 8.144], [9.541, 4.578, 6.466], [8.461, 1.982, 6.972], [3.326, 6.162, 11.192], [5.608, 6.025, 9.67], [7.864, 8.579, 10.966], [9.264, 9.726, 7.246], [2.65, 2.242, 15.332], [2.548, 7.371, 15.261], [1.624, 3.633, 7.072], [3.544, 1.848, 12.36], [1.993, 1.515, 12.571], [5.227, 0.574, 5.81], [5.527, 7.554, 11.737], [0.638, 4.596, 6.207], [0.018, 0.555, 15.488], [5.017, 7.252, 7.423], [1.244, 2.369, 11.428], [6.128, 6.098, 15.804], [9.304, 4.631, 8.1], [4.519, 5.859, 5.274], [5.155, 7.275, 5.796], [0.322, 10.137, 7.291], [8.019, 0.816, 13.792], [1.604, 2.135, 14.051], [6.736, 7.377, 5.413], [2.502, 6.277, 14.045], [4.384, 8.617, 5.375], [4.37, 9.854, 7.921], [1.153, 7.851, 12.166], [9.629, 3.601, 10.532], [0.108, 3.447, 11.825], [8.979, 3.137, 5.95], [2.893, 6.681, 16.677], [10.008, 3.449, 8.985], [6.104, 1.926, 11.621], [7.114, 8.799, 13.46], [3.749, 2.825, 21.206], [2.233, 6.641, 18.572], [8.992, 1.414, 20.721], [3.751, 1.453, 22.68], [2.001, 3.943, 20.904], [7.449, 5.14, 15.676], [0.25, 2.828, 21.202], [3.869, 5.342, 18.922], [5.408, 1.26, 18.576], [1.678, 4.68, 17.928], [5.497, 1.414, 20.72], [3.746, 6.712, 22.651], [3.894, 0.074, 18.441], [9.031, 7.686, 17.046], [1.302, 9.889, 17.823], [2.004, 9.2, 20.892], [5.431, 6.626, 18.597], [5.498, 4.884, 11.967], [7.249, 4.273, 22.725], [3.682, 2.596, 19.058], [3.746, 4.27, 22.726], [0.252, 8.083, 21.172], [5.497, 5.421, 22.29], [8.998, 3.94, 20.91], [7.275, 2.665, 19.093], [3.755, 9.509, 22.71], [9.002, 0.158, 22.298], [10.475, 9.276, 16.468], [5.497, 3.941, 20.914], [0.251, 4.273, 22.719], [7.252, 8.079, 21.176], [3.695, 3.922, 17.443], [0.248, 6.713, 22.644], [5.495, 6.668, 20.698], [7.026, 0.12, 18.707], [8.936, 6.536, 18.591], [5.506, 9.197, 20.895], [2.001, 6.672, 20.694], [0.112, 3.626, 15.655], [5.499, 2.735, 17.196], [7.246, 1.455, 22.682], [0.253, 9.51, 22.71], [0.251, 1.454, 22.671], [8.778, 1.307, 18.622], [3.753, 8.08, 21.174], [7.246, 6.713, 22.653], [7.219, 3.899, 17.345], [3.803, 7.865, 19.066], [8.55, 2.311, 16.768], [0.33, 7.325, 18.997], [8.993, 6.669, 20.695], [7.256, 9.51, 22.716], [8.513, 9.434, 15.501], [5.289, 5.206, 16.91], [9.21, 10.064, 17.916], [2.001, 5.421, 22.283], [9.368, 4.666, 17.896], [7.246, 2.827, 21.207], [0.182, 2.271, 18.871], [7.414, 9.134, 17.28], [8.999, 5.421, 22.285], [3.59, 0.947, 15.196], [7.11, 5.391, 18.688], [5.504, 0.159, 22.299], [2.005, 1.416, 20.719], [9.603, 2.112, 14.919], [9.001, 9.198, 20.893], [2.005, 0.159, 22.296], [9.732, 9.366, 13.17], [2.158, 0.933, 18.58], [4.795, 10.004, 14.757], [7.222, 7.899, 19.038], [0.306, 3.64, 17.432], [5.076, 10.349, 12.819], [9.676, 2.638, 12.886], [3.379, 3.658, 15.449], [6.708, 5.081, 13.278], [3.69, 8.451, 14.902], [6.173, 7.462, 16.697], [7.397, 3.416, 13.398], [7.783, 1.914, 12.268], [6.019, 10.21, 16.284], [1.93, 6.244, 12.372], [1.104, 8.072, 15.397]]}, "structure_after_r2SCAN": {"cell_angstrom": [10.5, 10.5, 28.0], "elements": "Si O Si Si Si O O Si O O Si O O O O O Si O Si O O O O Si O Si Si O O O O Si O O O Si Si Si O O O Si Si Si Si O Si O O O O O O Si O O Si O O O O O O O O O Si O O Si O O Hf Hf O O O O Hf O Hf O O O O O O O Hf O O O O Hf Hf O O O Hf Hf O O Hf Hf O O O Hf O O O O O O O Hf Hf O Hf O O O O O O O O Hf O Hf O Hf Hf O O Hf O Hf O Hf O Hf Hf O Ti O O O Ti O O O Ti O Ti O", "tags": "000101000001100001110101011000110100001110110110101011000011010011101011212221211122111211212222122122212211221122212211112211121211211221221111111111111111", "positions_angstrom": [[4.517, 4.554, 6.265], [3.075, 4.313, 6.958], [4.161, 9.939, 6.282], [0.518, 9.1, 12.092], [8.043, 7.101, 6.347], [4.372, 0.478, 10.27], [4.951, 3.144, 5.608], [3.866, 0.668, 8.763], [1.1, 3.578, 8.625], [8.564, 9.489, 8.713], [5.426, 1.963, 6.625], [1.536, 10.333, 12.373], [6.022, 5.698, 14.421], [9.339, 2.092, 8.353], [1.422, 2.11, 6.517], [8.844, 5.83, 5.751], [1.598, 0.598, 7.098], [10.326, 9.182, 10.626], [4.811, 0.648, 11.819], [8.654, 0.642, 10.98], [9.036, 8.365, 6.409], [0.707, 4.757, 12.348], [6.899, 2.22, 7.191], [8.512, 9.459, 14.062], [2.257, 0.732, 8.576], [4.906, 6.069, 11.105], [8.803, 9.665, 10.301], [7.51, 6.721, 7.845], [4.508, 1.939, 7.979], [8.569, 0.456, 6.456], [7.839, 6.396, 12.334], [7.042, 7.799, 12.122], [5.689, 4.797, 7.372], [2.378, 1.639, 17.027], [2.621, 10.382, 6.062], [6.006, 6.187, 8.144], [9.541, 4.578, 6.466], [8.461, 1.982, 6.972], [3.301, 6.014, 11.134], [5.627, 6.084, 9.672], [7.675, 8.69, 10.953], [9.264, 9.726, 7.246], [2.932, 1.736, 15.432], [2.796, 6.965, 15.309], [1.624, 3.633, 7.072], [3.67, 1.585, 12.482], [2.1, 1.327, 12.628], [5.227, 0.574, 5.81], [5.493, 7.386, 11.877], [0.638, 4.596, 6.207], [0.285, 0.083, 15.574], [5.017, 7.252, 7.423], [1.444, 2.346, 11.563], [6.537, 5.534, 15.915], [9.304, 4.631, 8.1], [4.519, 5.859, 5.274], [5.155, 7.275, 5.796], [0.322, 10.137, 7.291], [8.272, 0.602, 13.98], [1.774, 1.734, 14.209], [6.736, 7.377, 5.413], [2.752, 5.938, 14.026], [4.384, 8.617, 5.375], [4.37, 9.854, 7.921], [1.299, 7.708, 12.234], [9.754, 3.481, 10.574], [0.191, 3.307, 11.902], [8.979, 3.137, 5.95], [2.933, 6.247, 16.75], [10.008, 3.449, 8.985], [6.256, 1.376, 11.926], [7.142, 8.707, 13.522], [4.066, 2.241, 21.341], [2.529, 6.108, 18.688], [9.31, 0.83, 20.856], [4.069, 0.868, 22.816], [2.319, 3.359, 21.039], [7.857, 4.593, 15.931], [0.568, 2.244, 21.337], [4.197, 4.812, 18.992], [5.706, 0.746, 18.728], [2.007, 4.137, 18.115], [5.815, 0.83, 20.855], [4.064, 6.128, 22.787], [4.211, -0.448, 18.52], [9.386, 7.201, 17.135], [1.585, 9.368, 17.912], [2.322, 8.615, 21.027], [5.758, 6.099, 18.7], [5.485, 4.736, 11.829], [7.567, 3.689, 22.86], [3.989, 2.053, 19.193], [4.064, 3.686, 22.862], [0.57, 7.498, 21.308], [5.815, 4.837, 22.425], [9.315, 3.356, 21.045], [7.593, 2.103, 19.242], [4.073, 8.924, 22.846], [9.32, -0.426, 22.433], [10.766, 8.8, 16.516], [5.815, 3.356, 21.05], [0.569, 3.689, 22.854], [7.57, 7.495, 21.312], [4.018, 3.374, 17.555], [0.566, 6.128, 22.779], [5.812, 6.084, 20.833], [7.308, -0.404, 18.742], [9.237, 6.068, 18.707], [5.824, 8.613, 21.03], [2.319, 6.088, 20.829], [0.452, 3.22, 15.863], [5.824, 2.225, 17.34], [7.564, 0.87, 22.817], [0.571, 8.926, 22.846], [0.569, 0.87, 22.807], [9.102, 0.773, 18.74], [4.071, 7.496, 21.309], [7.564, 6.129, 22.788], [7.56, 3.364, 17.518], [4.118, 7.308, 19.186], [8.944, 1.843, 16.921], [0.632, 6.802, 19.153], [9.311, 6.085, 20.83], [7.574, 8.925, 22.851], [8.789, 8.923, 15.524], [5.562, 4.716, 16.961], [9.487, 9.572, 17.956], [2.318, 4.837, 22.418], [9.7, 4.174, 18.134], [7.564, 2.242, 21.342], [0.51, 1.712, 19.025], [7.698, 8.634, 17.316], [9.317, 4.836, 22.42], [3.844, 0.441, 15.207], [7.402, 4.857, 18.84], [5.822, -0.426, 22.434], [2.323, 0.832, 20.854], [10.028, 1.719, 15.015], [9.319, 8.614, 21.028], [2.322, -0.426, 22.432], [9.764, 9.122, 13.124], [2.466, 0.382, 18.689], [5.072, 9.506, 14.723], [7.548, 7.381, 19.15], [0.602, 3.138, 17.632], [4.902, 9.854, 12.737], [9.89, 2.406, 13.014], [3.675, 3.145, 15.564], [6.852, 4.962, 12.955], [4.078, 7.92, 15.078], [6.551, 6.908, 16.809], [7.625, 3.367, 12.961], [7.959, 1.653, 12.364], [6.349, 9.668, 16.222], [1.994, 6.064, 12.422], [1.415, 7.784, 15.293]]}, "run_times": ["melt and quench of 2 cells with the learned potential PET-MAD, 64 runs (156 atoms): 2,020 to 5,730 s each on 4 vCPUs (AMD EPYC, Intel Xeon).", "r²SCAN relaxation, 128 runs (156 atoms): 102 to 724 s each on 16 vCPUs (AMD EPYC, Intel Xeon).", "HSE06 single point, 4 runs (156 atoms): 364 to 575 s each on 16 vCPUs (AMD EPYC)."]}